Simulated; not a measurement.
{"series": "Core levels after a step on hydroxylated wurtzite ZnO(0001), with 5.6 bridging OH per nm²: HY replaces a surface OH with Y, releasing H₂O", "what_changes": "the molecule HY", "about": "These values are gathered from the members' own records, and the series may have further members that aren't given here. A pair of members is compared in the methods that have both. The methods disagree on it if two put it in opposite orders, each by more than any stated margin, and it's otherwise too close to tell if one is within that margin. Signs are counted likewise. A percentage is null where the mean size is within the margin. Agreement between methods doesn't show that they're right.", "quantities": [{"quantity": "O 1s binding energy from the clean face's vacuum level, in eV", "methods_and_checks": ["Plane-wave PAW DFT in VASP 6.6.1, as the difference of total energies with and without a core hole, corrected on a surface for the hole's periodic images. Each functional takes the same structure, which r²SCAN+rVV10 in our DFT code relaxed, mostly from a learned potential's proposal. Each element's binding energies are tied to one measured line, so the functionals' agreement on their size shows little, and it's their changes between members that test them. The runs have a frozen core, and on our test molecules r²SCAN's 2p shifts of Al, Si, P and S were on average 6 to 7% larger than all-electron PySCF's, by up to 0.6 eV, and some metals' were off by as large a share or more. A small shift whose initial- and final-state parts nearly cancel can be off by a larger one. A member with unlike atoms of an element gives the sort that its note names. Unless the quantity names an element, that atom can be of another element from one member to the next, as the one that binds comes first. Outside metals each face has its own zero, its vacuum level, so a change of binding energy between faces includes that of their potentials, and spectra wouldn't show it as it stands. Members can differ in their site and coverage, and their own records have the known errors."], "members": [{"member": "AcOH", "note": "1s of O in C2H3O2, bonded to C, and to Zn of the surface; its own record has a doubt", "r²SCAN": 535.08, "HSE06": 535.03, "PBEsol": 535.13}, {"member": "CF₃COOH", "note": "1s of O in C2F3O2, bonded to C, and to Zn of the surface; its own record has a doubt; its sort is unchecked against measurements", "r²SCAN": 535.71, "HSE06": 535.71, "PBEsol": 535.68}, {"member": "EtOH", "note": "1s of O in C2H5O, bonded to C, and to 3 Zn of the surface; its own record has a doubt", "r²SCAN": 534.25, "HSE06": 534.21, "PBEsol": 534.4}, {"member": "HCOOH", "note": "1s of O in CHO2, bonded to C, and to Zn of the surface; its own record has a doubt", "r²SCAN": 535.61, "HSE06": 535.58, "PBEsol": 535.63}, {"member": "H₂O₂", "note": "1s of O in HO2, bonded to O, and to 2 Zn of the surface; its own record has a doubt. Its energy was slow to settle, probably as electrons drifted into a level that the hole pulls down, so every functional's value may include some or all of that transfer.", "r²SCAN": 534.71, "HSE06": 534.76, "PBEsol": 534.83}, {"member": "MeOH", "note": "1s of O in CH3O, bonded to C, and to 3 Zn of the surface; its own record has a doubt", "r²SCAN": 534.33, "HSE06": 534.3, "PBEsol": 534.48}, {"member": "MeSO₃H", "note": "1s of O in CH3O3S, bonded to S, and to Zn of the surface; its own record has a doubt; its sort is unchecked against measurements", "r²SCAN": 536.14, "HSE06": 536.13, "PBEsol": 536.15}, {"member": "tBuOH", "note": "1s of O in C4H9O, bonded to C, and to 2 Zn of the surface; its own record has a doubt", "r²SCAN": 533.98, "HSE06": 533.92, "PBEsol": 534.13}], "agreement": {"margin": 0.1, "all methods": {"on_each_member's_sign": {"agree": 8, "disagree": 0}, "on_each_pair's_order": {"agree": 26, "disagree": 0, "too_close_to_tell": 2}}, "HSE06 against r²SCAN": {"on_each_member's_sign": {"agree": 8, "disagree": 0}, "on_each_pair's_order": {"agree": 26, "disagree": 0, "too_close_to_tell": 2}, "mean_difference": -0.0213, "mean_absolute_difference_as_percent_of_the_mean_size": 0.0, "mean_absolute_difference_in_changes_between_members_as_percent_of_their_mean_size": 4.2}, "PBEsol against r²SCAN": {"on_each_member's_sign": {"agree": 8, "disagree": 0}, "on_each_pair's_order": {"agree": 26, "disagree": 0, "too_close_to_tell": 2}, "mean_difference": 0.0775, "mean_absolute_difference_as_percent_of_the_mean_size": 0.0, "mean_absolute_difference_in_changes_between_members_as_percent_of_their_mean_size": 9.1}}}, {"quantity": "C 1s binding energy from the clean face's vacuum level, in eV", "methods_and_checks": ["Plane-wave PAW DFT in VASP 6.6.1, as the difference of total energies with and without a core hole, corrected on a surface for the hole's periodic images. Each functional takes the same structure, which r²SCAN+rVV10 in our DFT code relaxed, mostly from a learned potential's proposal. Each element's binding energies are tied to one measured line, so the functionals' agreement on their size shows little, and it's their changes between members that test them. The runs have a frozen core, and on our test molecules r²SCAN's 2p shifts of Al, Si, P and S were on average 6 to 7% larger than all-electron PySCF's, by up to 0.6 eV, and some metals' were off by as large a share or more. A small shift whose initial- and final-state parts nearly cancel can be off by a larger one. A member with unlike atoms of an element gives the sort that its note names. Unless the quantity names an element, that atom can be of another element from one member to the next, as the one that binds comes first. Outside metals each face has its own zero, its vacuum level, so a change of binding energy between faces includes that of their potentials, and spectra wouldn't show it as it stands. Members can differ in their site and coverage, and their own records have the known errors."], "members": [{"member": "AcOH", "note": "1s of C in C2H3O2, bonded to 2 O and C; its own record has a doubt. Its energy was slow to settle, probably as electrons drifted into a level that the hole pulls down, so every functional's value may include some or all of that transfer.", "r²SCAN": 291.8, "HSE06": 292.12, "PBEsol": 291.68}, {"member": "CF₃COOH", "note": "1s of C in C2F3O2, bonded to 2 O and C; its own record has a doubt; its sort is unchecked against measurements. Its energy was slow to settle, probably as electrons drifted into a level that the hole pulls down, so every functional's value may include some or all of that transfer.", "r²SCAN": 292.16, "HSE06": 292.61, "PBEsol": 292.02}, {"member": "EtOH", "note": "1s of C in C2H5O, bonded to 2 H, O and C; its own record has a doubt", "r²SCAN": 289.9, "HSE06": 289.98, "PBEsol": 289.84}, {"member": "EtSH", "note": "1s of C in C2H5S, bonded to 2 H, C and S; its own record has a doubt; its sort is unchecked against measurements", "r²SCAN": 288.87, "HSE06": 288.92, "PBEsol": 288.85}, {"member": "HCOOH", "note": "1s of C in CHO2, bonded to H and 2 O; its own record has a doubt. Its energy was slow to settle, probably as electrons drifted into a level that the hole pulls down, so every functional's value may include some or all of that transfer.", "r²SCAN": 291.83, "HSE06": 292.22, "PBEsol": 291.72}, {"member": "MeOH", "note": "1s of C in CH3O, bonded to 3 H and O; its own record has a doubt", "r²SCAN": 289.82, "HSE06": 289.9, "PBEsol": 289.72}, {"member": "MeSO₃H", "note": "1s of C in CH3O3S, bonded to 3 H and S; its own record has a doubt; its sort is unchecked against measurements", "r²SCAN": 290.05, "HSE06": 290.14, "PBEsol": 289.97}, {"member": "aniline", "note": "1s of C in C6H6N, bonded to N and 2 C; its own record has a doubt", "r²SCAN": 288.8, "HSE06": 288.95, "PBEsol": 288.82}, {"member": "tBuOH", "note": "1s of C in C4H9O, bonded to O and 3 C; its own record has a doubt", "r²SCAN": 289.98, "HSE06": 290.08, "PBEsol": 290.02}], "agreement": {"margin": 0.1, "all methods": {"on_each_member's_sign": {"agree": 9, "disagree": 0}, "on_each_pair's_order": {"agree": 31, "disagree": 0, "too_close_to_tell": 5}}, "HSE06 against r²SCAN": {"on_each_member's_sign": {"agree": 9, "disagree": 0}, "on_each_pair's_order": {"agree": 31, "disagree": 0, "too_close_to_tell": 5}, "mean_difference": 0.19, "mean_absolute_difference_as_percent_of_the_mean_size": 0.1, "mean_absolute_difference_in_changes_between_members_as_percent_of_their_mean_size": 11.6}, "PBEsol against r²SCAN": {"on_each_member's_sign": {"agree": 9, "disagree": 0}, "on_each_pair's_order": {"agree": 31, "disagree": 0, "too_close_to_tell": 5}, "mean_difference": -0.0633, "mean_absolute_difference_as_percent_of_the_mean_size": 0.0, "mean_absolute_difference_in_changes_between_members_as_percent_of_their_mean_size": 5.1}}}, {"quantity": "shift from the substrate's own line, of a surface atom that the species has changed, in eV", "methods_and_checks": ["Plane-wave PAW DFT in VASP 6.6.1, as the difference of total energies with and without a core hole, corrected on a surface for the hole's periodic images. Each functional takes the same structure, which r²SCAN+rVV10 in our DFT code relaxed, mostly from a learned potential's proposal. Each element's binding energies are tied to one measured line, so the functionals' agreement on their size shows little, and it's their changes between members that test them. The runs have a frozen core, and on our test molecules r²SCAN's 2p shifts of Al, Si, P and S were on average 6 to 7% larger than all-electron PySCF's, by up to 0.6 eV, and some metals' were off by as large a share or more. A small shift whose initial- and final-state parts nearly cancel can be off by a larger one. A member with unlike atoms of an element gives the sort that its note names. Unless the quantity names an element, that atom can be of another element from one member to the next, as the one that binds comes first. Outside metals each face has its own zero, its vacuum level, so a change of binding energy between faces includes that of their potentials, and spectra wouldn't show it as it stands. Members can differ in their site and coverage, and their own records have the known errors."], "members": [{"member": "AcOH", "note": "2p3/2 of surface Zn bonded to 3 O, and to O of the species; its own record has a doubt. Its polar slab has a field that, by a PBEsol test of one ending, lowers the top's lines against the substrate's own by roughly 0.2 eV, which can be most of a shift.", "r²SCAN": 0.29, "HSE06": 0.35, "PBEsol": 0.21}, {"member": "CF₃COOH", "note": "2p3/2 of surface Zn bonded to 3 O, and to O of the species; its own record has a doubt; its sort is unchecked against measurements. Its polar slab has a field that, by a PBEsol test of one ending, lowers the top's lines against the substrate's own by roughly 0.2 eV, which can be most of a shift.", "r²SCAN": 0.16, "HSE06": 0.22, "PBEsol": 0.13}, {"member": "EtOH", "note": "2p3/2 of surface Zn bonded to 3 O, and to O of the species; its own record has a doubt. Its polar slab has a field that, by a PBEsol test of one ending, lowers the top's lines against the substrate's own by roughly 0.2 eV, which can be most of a shift.", "r²SCAN": 0.27, "HSE06": 0.35, "PBEsol": 0.22}, {"member": "EtSH", "note": "2p3/2 of surface Zn bonded to 3 O, and to S of the species; its own record has a doubt; its sort is unchecked against measurements. Its polar slab has a field that, by a PBEsol test of one ending, lowers the top's lines against the substrate's own by roughly 0.2 eV, which can be most of a shift.", "r²SCAN": 0.35, "HSE06": 0.41, "PBEsol": 0.31}, {"member": "HCOOH", "note": "2p3/2 of surface Zn bonded to 3 O, and to O of the species; its own record has a doubt. Its polar slab has a field that, by a PBEsol test of one ending, lowers the top's lines against the substrate's own by roughly 0.2 eV, which can be most of a shift.", "r²SCAN": 0.19, "HSE06": 0.25, "PBEsol": 0.17}, {"member": "H₂O₂", "note": "2p3/2 of surface Zn bonded to 3 O, and to O of the species; its own record has a doubt. Its polar slab has a field that, by a PBEsol test of one ending, lowers the top's lines against the substrate's own by roughly 0.2 eV, which can be most of a shift.", "r²SCAN": 0.09, "HSE06": 0.16, "PBEsol": 0.04}, {"member": "H₂S", "note": "2p3/2 of surface Zn bonded to 3 O, and to S of the species; its own record has a doubt; its sort is unchecked against measurements. Its polar slab has a field that, by a PBEsol test of one ending, lowers the top's lines against the substrate's own by roughly 0.2 eV, which can be most of a shift.", "r²SCAN": -0.15, "HSE06": -0.13, "PBEsol": -0.14}, {"member": "MeOH", "note": "2p3/2 of surface Zn bonded to 3 O, and to O of the species; its own record has a doubt. Its polar slab has a field that, by a PBEsol test of one ending, lowers the top's lines against the substrate's own by roughly 0.2 eV, which can be most of a shift.", "r²SCAN": 0.26, "HSE06": 0.34, "PBEsol": 0.2}, {"member": "MeSO₃H", "note": "2p3/2 of surface Zn bonded to 3 O, and to O of the species; its own record has a doubt; its sort is unchecked against measurements. Its polar slab has a field that, by a PBEsol test of one ending, lowers the top's lines against the substrate's own by roughly 0.2 eV, which can be most of a shift.", "r²SCAN": 0.67, "HSE06": 0.74, "PBEsol": 0.6}, {"member": "NH₃", "note": "2p3/2 of surface Zn bonded to 3 O, and to N of the species; its own record has a doubt. Its polar slab has a field that, by a PBEsol test of one ending, lowers the top's lines against the substrate's own by roughly 0.2 eV, which can be most of a shift.", "r²SCAN": 0.12, "HSE06": 0.18, "PBEsol": 0.1}, {"member": "N₂H₄", "note": "2p3/2 of surface Zn bonded to 3 O, and to N of the species; its own record has a doubt. Its polar slab has a field that, by a PBEsol test of one ending, lowers the top's lines against the substrate's own by roughly 0.2 eV, which can be most of a shift.", "r²SCAN": 0.16, "HSE06": 0.21, "PBEsol": 0.15}, {"member": "aniline", "note": "2p3/2 of surface Zn bonded to 3 O, and to N of the species; its own record has a doubt. Its polar slab has a field that, by a PBEsol test of one ending, lowers the top's lines against the substrate's own by roughly 0.2 eV, which can be most of a shift.", "r²SCAN": 0.17, "HSE06": 0.23, "PBEsol": 0.14}, {"member": "tBuOH", "note": "2p3/2 of surface Zn bonded to 3 O, and to O of the species; its own record has a doubt. Its polar slab has a field that, by a PBEsol test of one ending, lowers the top's lines against the substrate's own by roughly 0.2 eV, which can be most of a shift.", "r²SCAN": 0.24, "HSE06": 0.31, "PBEsol": 0.18}], "agreement": {"margin": 0.1, "all methods": {"on_each_member's_sign": {"agree": 11, "disagree": 0, "too_close_to_tell": 2}, "on_each_pair's_order": {"agree": 35, "disagree": 0, "too_close_to_tell": 43}}, "HSE06 against r²SCAN": {"on_each_member's_sign": {"agree": 12, "disagree": 0, "too_close_to_tell": 1}, "on_each_pair's_order": {"agree": 42, "disagree": 0, "too_close_to_tell": 36}, "mean_difference": 0.0615, "mean_absolute_difference_as_percent_of_the_mean_size": 25.6, "mean_absolute_difference_in_changes_between_members_as_percent_of_their_mean_size": 8.0}, "PBEsol against r²SCAN": {"on_each_member's_sign": {"agree": 11, "disagree": 0, "too_close_to_tell": 2}, "on_each_pair's_order": {"agree": 36, "disagree": 0, "too_close_to_tell": 42}, "mean_difference": -0.0392, "mean_absolute_difference_as_percent_of_the_mean_size": 17.0, "mean_absolute_difference_in_changes_between_members_as_percent_of_their_mean_size": 15.7}}}, {"quantity": "S 2p3/2 binding energy from the clean face's vacuum level, in eV", "methods_and_checks": ["Plane-wave PAW DFT in VASP 6.6.1, as the difference of total energies with and without a core hole, corrected on a surface for the hole's periodic images. Each functional takes the same structure, which r²SCAN+rVV10 in our DFT code relaxed, mostly from a learned potential's proposal. Each element's binding energies are tied to one measured line, so the functionals' agreement on their size shows little, and it's their changes between members that test them. The runs have a frozen core, and on our test molecules r²SCAN's 2p shifts of Al, Si, P and S were on average 6 to 7% larger than all-electron PySCF's, by up to 0.6 eV, and some metals' were off by as large a share or more. A small shift whose initial- and final-state parts nearly cancel can be off by a larger one. A member with unlike atoms of an element gives the sort that its note names. Unless the quantity names an element, that atom can be of another element from one member to the next, as the one that binds comes first. Outside metals each face has its own zero, its vacuum level, so a change of binding energy between faces includes that of their potentials, and spectra wouldn't show it as it stands. Members can differ in their site and coverage, and their own records have the known errors."], "members": [{"member": "EtSH", "note": "2p3/2 of S in C2H5S, bonded to C, and to 2 Zn of the surface; its own record has a doubt; its sort is unchecked against measurements", "r²SCAN": 165.4, "HSE06": 165.41, "PBEsol": 165.5}, {"member": "H₂S", "note": "2p3/2 of S in SH, bonded to H, and to Zn of the surface; its own record has a doubt; its sort is unchecked against measurements", "r²SCAN": 164.9, "HSE06": 164.87, "PBEsol": 164.95}, {"member": "MeSO₃H", "note": "2p3/2 of S in CH3O3S, bonded to 3 O and C; its own record has a doubt; its sort is unchecked against measurements", "r²SCAN": 172.52, "HSE06": 172.73, "PBEsol": 172.14}], "agreement": {"margin": 0.1, "all methods": {"on_each_member's_sign": {"agree": 3, "disagree": 0}, "on_each_pair's_order": {"agree": 3, "disagree": 0}}, "HSE06 against r²SCAN": {"on_each_member's_sign": {"agree": 3, "disagree": 0}, "on_each_pair's_order": {"agree": 3, "disagree": 0}, "mean_difference": 0.0633, "mean_absolute_difference_as_percent_of_the_mean_size": 0.0, "mean_absolute_difference_in_changes_between_members_as_percent_of_their_mean_size": 3.1}, "PBEsol against r²SCAN": {"on_each_member's_sign": {"agree": 3, "disagree": 0}, "on_each_pair's_order": {"agree": 3, "disagree": 0}, "mean_difference": -0.0767, "mean_absolute_difference_as_percent_of_the_mean_size": 0.1, "mean_absolute_difference_in_changes_between_members_as_percent_of_their_mean_size": 6.3}}}, {"quantity": "N 1s binding energy from the clean face's vacuum level, in eV", "methods_and_checks": ["Plane-wave PAW DFT in VASP 6.6.1, as the difference of total energies with and without a core hole, corrected on a surface for the hole's periodic images. Each functional takes the same structure, which r²SCAN+rVV10 in our DFT code relaxed, mostly from a learned potential's proposal. Each element's binding energies are tied to one measured line, so the functionals' agreement on their size shows little, and it's their changes between members that test them. The runs have a frozen core, and on our test molecules r²SCAN's 2p shifts of Al, Si, P and S were on average 6 to 7% larger than all-electron PySCF's, by up to 0.6 eV, and some metals' were off by as large a share or more. A small shift whose initial- and final-state parts nearly cancel can be off by a larger one. A member with unlike atoms of an element gives the sort that its note names. Unless the quantity names an element, that atom can be of another element from one member to the next, as the one that binds comes first. Outside metals each face has its own zero, its vacuum level, so a change of binding energy between faces includes that of their potentials, and spectra wouldn't show it as it stands. Members can differ in their site and coverage, and their own records have the known errors."], "members": [{"member": "NH₃", "note": "1s of N in NH2, bonded to 2 H, and to 2 Zn of the surface; its own record has a doubt", "r²SCAN": 401.26, "HSE06": 401.28, "PBEsol": 401.35}, {"member": "N₂H₄", "note": "1s of N in H3N2, bonded to H and N, and to 2 Zn of the surface; its own record has a doubt", "r²SCAN": 402.11, "HSE06": 402.13, "PBEsol": 402.27}, {"member": "aniline", "note": "1s of N in C6H6N, bonded to H and C, and to Zn of the surface; its own record has a doubt", "r²SCAN": 400.84, "HSE06": 400.82, "PBEsol": 400.95}], "agreement": {"margin": 0.1, "all methods": {"on_each_member's_sign": {"agree": 3, "disagree": 0}, "on_each_pair's_order": {"agree": 3, "disagree": 0}}, "HSE06 against r²SCAN": {"on_each_member's_sign": {"agree": 3, "disagree": 0}, "on_each_pair's_order": {"agree": 3, "disagree": 0}, "mean_difference": 0.00667, "mean_absolute_difference_as_percent_of_the_mean_size": 0.0, "mean_absolute_difference_in_changes_between_members_as_percent_of_their_mean_size": 3.1}, "PBEsol against r²SCAN": {"on_each_member's_sign": {"agree": 3, "disagree": 0}, "on_each_pair's_order": {"agree": 3, "disagree": 0}, "mean_difference": 0.12, "mean_absolute_difference_as_percent_of_the_mean_size": 0.0, "mean_absolute_difference_in_changes_between_members_as_percent_of_their_mean_size": 5.5}}}]}